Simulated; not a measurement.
{"material": "amorphous SiO₂/largely crystalline HfO₂ with an oxide layer of 75% P and 25% Zr", "family": "dipole layers between amorphous silica and largely crystalline hafnia", "design": {"dopant": "Zr", "codopant": "P", "share": 75}, "added_cations_1e14_per_cm2": {"P": 5.44, "Zr": 1.81}, "method": "Learned potentials made this structure. NEP89 quenched the two films, and PET-MAD relaxed them, and then, with every mass set to 25 u, melted the middle of the stack at 5000 K, held it at 3200 K for 4.5 ps, cooled it to 1400 K in 9 ps and then to 100 K, and relaxed it. r²SCAN at 500 eV (PAW, Γ point, dipole correction) then relaxed it for up to 12 steps, towards 0.12 eV/Å. Atoms tagged 0 stayed where the potentials put them, and those tagged 2 moved as one body. The undoped stacks' and crystalline oxides' values were calculated beforehand in the DFT code, with the same PAW files. A threshold shift is the vacuum step of a blank, which is the same stack with a layer of HfO₂, less this stack's. In trials with P alone, no chain of bonds joined the silica to the hafnia in 3 of 16 cells. The shift of such a cell is that of two separate faces with the oxide between them, and not of a bonded gate stack.", "check_against_measurements": "This method missed its check: for six elements, differences between mean shifts were 0.32 V off, where 0.25 was allowed and predicting no change gives 0.44. That supports a large change's direction, and not its size. The other quantities are unchecked. No measured shift was compared for P. No measured shift was compared for Zr.", "limits": "There is no silicon channel, gate metal or fixed charge, and the layer was put at the interface by hand. The potentials have no explicit long-range electrostatics. PET-MAD's energies favour large dipoles more than r²SCAN's do, so it probably exaggerates differences between layers. The slab's free faces can set its gap. The melt's height is fixed by an assumed volume for each oxide, which the added thickness mostly repeats.", "note": "This is one small glass. Its step scatters from glass to glass by 0.6 to 1.2 V, depending on the layer, so only the mean of many is a prediction. A state's shares are as the DFT code divides it among the atoms, and another division would give other shares.", "zero_of_the_shifts": "The blank only adds HfO₂ to HfO₂, which should shift nothing, yet its vacuum step lies 0.26 ± 0.05 V from that of the stack with no layer, for an unknown cause. So the zero of these shifts is unsure by about that much, and those from the blank were mostly more negative than the measured ones.", "threshold_shift_of_all_cells_V": {"mean": -0.471, "standard_error": 0.108, "cells": 128, "mean_from_the_stack_with_no_layer": -0.206}, "r2SCAN": {"vacuum_step_hafnia_less_silica_eV": -1.365, "slab_gap_eV": 3.998, "highest_filled_state_shares": {"O": 0.94, "Si": 0.0, "Hf": 0.01, "P": 0.04, "Zr": 0.01}, "lowest_empty_state_shares": {"O": 0.4, "Si": 0.0, "Hf": 0.6, "P": 0.0, "Zr": 0.0}, "threshold_shift_V": 0.136, "largest_force_left_eV_per_angstrom": 0.084, "dopants": {"P": {"effective_coordination_number": 3.9, "oxygen_bond_angstrom": 1.539, "share_of_its_oxygens_on_Si": 0.13, "share_of_its_oxygens_on_Hf": 0.65}, "Zr": {"effective_coordination_number": 3.94, "oxygen_bond_angstrom": 2.003, "share_of_its_oxygens_on_Si": 0.33, "share_of_its_oxygens_on_Hf": 0.22}}, "Si_O_Si_bridges": 44, "oxygens_on_one_Si": 8, "O_O_bonds": 0}, "structure_from_the_learned_potentials": {"cell_angstrom": [10.5, 10.5, 30.0], "elements": "O Si O O Si Si O O O O O Si O Si O Si O O Si O O O O Si Si O Si O Si O Si O O O Si Si O O Si O O O Si O Si O Si Si Si O O O Si Si O O O Si O O O O O O O Si O O O O O O O O O Hf Hf O O O O O O O O Hf O O O O O O O Hf O O O O O O Hf Hf O O O O Hf O Hf Hf O O O Hf Hf O O O O Hf O O O Hf O Hf O O O Hf Hf Hf O Hf O Hf O Hf Hf Hf Hf O O Hf O O P O O O Zr O Zr O P P O O O O O O O O P P O O O O P", "tags": "100000110010011000101101101111001010101110010001001100001110001000001010212211122222122112221212211112211111122111121221112122222222221111221111111111111111111111111111111", "positions_angstrom": [[8.886, 9.35, 9.581], [5.124, 1.172, 6.181], [5.323, 3.706, 8.519], [8.865, 1.651, 5.884], [7.66, 2.62, 6.403], [10.136, 1.412, 6.854], [7.765, 0.418, 11.853], [2.485, 3.309, 12.34], [8.237, 4.099, 6.151], [4.528, 6.225, 8.525], [1.247, 9.458, 10.134], [8.641, 9.618, 8.011], [7.549, 8.554, 5.16], [1.472, 2.558, 13.41], [2.692, 8.197, 12.809], [0.167, 6.698, 8.545], [8.772, 8.165, 7.309], [3.753, 8.69, 8.986], [2.706, 9.884, 9.357], [9.89, 0.076, 7.733], [2.351, 5.783, 11.637], [7.169, 8.294, 12.037], [0.75, 8.021, 7.749], [10.226, 8.819, 10.367], [3.384, 6.761, 12.446], [2.434, 0.303, 8.045], [6.334, 7.21, 11.162], [7.06, 5.766, 11.108], [2.202, 4.233, 11.032], [3.32, 4.217, 9.873], [5.025, 7.752, 8.57], [9.002, 6.321, 5.341], [6.404, 1.758, 10.183], [10.246, 2.674, 7.883], [7.803, 1.814, 11.058], [6.013, 2.256, 8.716], [9.219, 1.828, 10.201], [3.163, 4.462, 7.122], [9.992, 3.113, 9.529], [5.809, 6.587, 15.387], [9.76, 9.078, 11.881], [3.552, 1.296, 5.801], [1.809, 5.321, 6.82], [9.186, 5.332, 12.58], [9.44, 5.14, 6.369], [1.423, 5.681, 8.373], [2.34, 0.419, 6.435], [8.282, 4.707, 11.418], [8.935, 7.883, 5.701], [7.305, 10.165, 7.287], [3.368, 0.138, 10.629], [7.72, 3.219, 11.872], [4.047, 4.688, 8.514], [1.264, 8.144, 6.2], [5.156, 1.198, 7.819], [0.493, 4.634, 6.099], [6.207, 7.86, 9.662], [8.231, 9.468, 12.377], [9.02, 4.37, 9.965], [9.471, 5.82, 7.847], [0.996, 1.225, 6.029], [10.416, 8.448, 5.296], [0.268, 9.6, 14.555], [2.024, 6.709, 5.953], [6.22, 2.295, 5.691], [6.49, 9.203, 6.238], [7.465, 2.416, 8.007], [5.609, 8.139, 7.094], [10.34, 7.226, 10.02], [2.268, 9.375, 5.913], [0.883, 3.562, 10.291], [5.518, 10.246, 5.504], [4.362, 4.98, 24.79], [6.834, 8.573, 17.436], [6.846, 10.229, 23.023], [8.321, 3.229, 24.41], [9.722, 6.487, 20.606], [5.536, 8.52, 21.21], [7.954, 6.954, 19.704], [1.596, 3.226, 23.024], [4.364, 8.478, 24.787], [6.843, 3.23, 23.027], [9.568, 3.238, 22.822], [4.364, 1.479, 24.788], [0.274, 8.249, 17.075], [5.731, 4.98, 23.317], [4.321, 10.231, 22.83], [4.187, 1.643, 16.119], [10.034, 4.752, 16.607], [1.596, 6.726, 23.026], [1.922, 1.474, 24.838], [9.616, 1.481, 24.776], [10.325, 3.502, 18.801], [0.483, 4.976, 23.309], [2.077, 1.862, 17.944], [7.176, 8.48, 24.838], [1.921, 4.974, 24.839], [0.282, 1.556, 21.275], [3.007, 8.427, 20.739], [5.39, 1.678, 21.149], [3.318, 3.29, 17.143], [0.486, 8.475, 23.307], [4.318, 6.731, 22.832], [5.475, 4.831, 21.072], [8.422, 1.42, 20.558], [2.9, 5.098, 20.683], [6.698, 1.528, 19.679], [0.612, 6.656, 14.65], [6.606, 8.418, 19.306], [0.486, 1.475, 23.306], [7.177, 1.478, 24.837], [5.731, 10.293, 19.35], [1.794, 4.552, 17.623], [9.865, 10.296, 20.601], [3.861, 3.418, 20.744], [1.922, 8.477, 24.838], [6.956, 3.233, 18.859], [6.845, 6.729, 23.028], [1.599, 10.227, 23.021], [9.839, 5.169, 14.485], [0.794, 0.168, 19.23], [5.314, 6.764, 19.249], [9.614, 4.981, 24.783], [9.686, 3.212, 20.696], [9.616, 8.478, 24.778], [8.322, 6.727, 24.411], [4.316, 3.234, 22.832], [9.569, 6.73, 22.822], [7.174, 4.979, 24.84], [3.067, 3.225, 24.416], [8.322, 10.228, 24.408], [5.733, 1.478, 23.316], [9.572, 10.23, 22.822], [3.068, 10.225, 24.414], [10.444, 8.393, 21.102], [6.77, 5.147, 19.412], [3.203, 10.226, 18.79], [4.004, 6.744, 20.779], [3.068, 6.725, 24.416], [5.734, 8.48, 23.316], [4.135, 10.053, 20.668], [8.57, 9.516, 19.198], [0.289, 4.883, 21.25], [8.818, 8.743, 17.223], [2.598, 10.171, 15.696], [4.307, 3.365, 18.805], [2.172, 0.813, 19.029], [7.751, 4.984, 15.004], [4.139, 4.813, 16.01], [9.013, 10.377, 16.192], [2.564, 10.213, 12.371], [3.385, 7.256, 15.885], [1.422, 8.212, 15.549], [6.952, 5.538, 17.374], [9.485, 10.47, 14.701], [7.237, 6.03, 15.972], [3.82, 0.548, 13.748], [8.355, 9.584, 13.99], [1.251, 1.117, 12.678], [4.789, 7.039, 11.667], [2.243, 2.14, 14.855], [8.339, 4.749, 20.646], [2.791, 1.472, 20.367], [8.303, 7.143, 15.935], [0.283, 4.706, 17.92], [3.247, 0.916, 15.153], [3.908, 5.976, 13.824], [0.43, 3.654, 13.896], [9.566, 1.344, 14.208], [0.025, 5.976, 18.786], [4.269, 6.169, 15.33]]}, "structure_after_r2SCAN": {"cell_angstrom": [10.5, 10.5, 30.0], "elements": "O Si O O Si Si O O O O O Si O Si O Si O O Si O O O O Si Si O Si O Si O Si O O O Si Si O O Si O O O Si O Si O Si Si Si O O O Si Si O O O Si O O O O O O O Si O O O O O O O O O Hf Hf O O O O O O O O Hf O O O O O O O Hf O O O O O O Hf Hf O O O O Hf O Hf Hf O O O Hf Hf O O O O Hf O O O Hf O Hf O O O Hf Hf Hf O Hf O Hf O Hf Hf Hf Hf O O Hf O O P O O O Zr O Zr O P P O O O O O O O O P P O O O O P", "tags": "100000110010011000101101101111001010101110010001001100001110001000001010212211122222122112221212211112211111122111121221112122222222221111221111111111111111111111111111111", "positions_angstrom": [[8.87, 9.351, 9.581], [5.124, 1.172, 6.181], [5.323, 3.706, 8.519], [8.865, 1.651, 5.884], [7.66, 2.62, 6.403], [10.136, 1.412, 6.854], [7.731, 0.369, 11.86], [2.515, 3.188, 12.225], [8.237, 4.099, 6.151], [4.528, 6.225, 8.525], [1.229, 9.425, 10.126], [8.641, 9.618, 8.011], [7.549, 8.554, 5.16], [1.533, 2.44, 13.31], [2.637, 8.046, 12.797], [0.167, 6.698, 8.545], [8.772, 8.165, 7.309], [3.753, 8.69, 8.986], [2.688, 9.866, 9.347], [9.89, 0.076, 7.733], [2.28, 5.704, 11.54], [7.123, 8.224, 12.03], [0.75, 8.021, 7.749], [10.199, 8.803, 10.368], [3.332, 6.636, 12.36], [2.434, 0.303, 8.045], [6.292, 7.159, 11.131], [6.993, 5.707, 11.054], [2.165, 4.153, 10.966], [3.288, 4.151, 9.82], [5.025, 7.752, 8.57], [9.002, 6.321, 5.341], [6.388, 1.71, 10.167], [10.246, 2.674, 7.883], [7.776, 1.758, 11.051], [6.013, 2.256, 8.716], [9.192, 1.776, 10.196], [3.163, 4.462, 7.122], [9.941, 3.067, 9.507], [5.767, 6.204, 15.153], [9.713, 9.036, 11.88], [3.552, 1.296, 5.801], [1.809, 5.321, 6.82], [9.191, 5.286, 12.421], [9.44, 5.14, 6.369], [1.423, 5.681, 8.373], [2.34, 0.419, 6.435], [8.218, 4.65, 11.33], [8.935, 7.883, 5.701], [7.305, 10.165, 7.287], [3.35, 0.101, 10.624], [7.686, 3.174, 11.841], [4.047, 4.688, 8.514], [1.264, 8.144, 6.2], [5.156, 1.198, 7.819], [0.493, 4.634, 6.099], [6.206, 7.858, 9.656], [8.179, 9.407, 12.368], [8.932, 4.303, 9.878], [9.471, 5.82, 7.847], [0.996, 1.225, 6.029], [10.416, 8.448, 5.296], [0.151, 9.37, 14.55], [2.024, 6.709, 5.953], [6.22, 2.295, 5.691], [6.49, 9.203, 6.238], [7.465, 2.416, 8.007], [5.609, 8.139, 7.094], [10.314, 7.215, 10.015], [2.268, 9.375, 5.913], [0.822, 3.525, 10.265], [5.518, 10.246, 5.504], [4.156, 4.388, 24.419], [6.776, 8.004, 17.042], [6.64, 9.636, 22.651], [8.115, 2.637, 24.038], [9.489, 5.92, 20.283], [5.339, 7.919, 20.824], [7.708, 6.367, 19.429], [1.39, 2.634, 22.652], [4.158, 7.886, 24.416], [6.637, 2.638, 22.656], [9.362, 2.645, 22.451], [4.158, 0.886, 24.416], [0.236, 7.868, 16.879], [5.525, 4.388, 22.946], [4.115, 9.639, 22.459], [4.276, 1.291, 15.981], [9.88, 4.284, 16.305], [1.39, 6.133, 22.655], [1.716, 0.882, 24.466], [9.41, 0.889, 24.404], [10.164, 2.99, 18.453], [0.277, 4.384, 22.938], [1.978, 1.405, 17.597], [6.97, 7.888, 24.467], [1.715, 4.381, 24.468], [0.1, 0.99, 20.91], [2.824, 7.854, 20.344], [5.238, 1.067, 20.752], [3.177, 2.93, 16.835], [0.28, 7.883, 22.935], [4.112, 6.139, 22.46], [5.286, 4.276, 20.74], [8.248, 0.814, 20.171], [2.707, 4.518, 20.366], [6.537, 0.894, 19.272], [0.608, 6.408, 14.494], [6.394, 7.785, 18.883], [0.28, 0.883, 22.934], [6.971, 0.886, 24.466], [5.539, 9.666, 18.955], [1.629, 4.119, 17.346], [9.72, 9.724, 20.234], [3.682, 2.858, 20.398], [1.716, 7.885, 24.466], [6.798, 2.623, 18.516], [6.639, 6.136, 22.656], [1.393, 9.634, 22.649], [9.765, 4.967, 14.312], [0.614, -0.298, 18.834], [5.099, 6.153, 18.841], [9.408, 4.389, 24.412], [9.48, 2.631, 20.323], [9.41, 7.885, 24.407], [8.116, 6.135, 24.039], [4.11, 2.642, 22.461], [9.363, 6.138, 22.45], [6.968, 4.386, 24.469], [2.861, 2.633, 24.045], [8.116, 9.635, 24.036], [5.527, 0.886, 22.944], [9.366, 9.637, 22.45], [2.862, 9.633, 24.042], [10.266, 7.82, 20.754], [6.56, 4.53, 19.066], [3.002, 9.7, 18.402], [3.813, 6.168, 20.401], [2.862, 6.133, 24.045], [5.528, 7.887, 22.944], [3.953, 9.47, 20.278], [8.412, 8.905, 18.878], [0.068, 4.302, 20.885], [8.758, 8.277, 16.931], [2.626, 9.949, 15.186], [4.192, 2.975, 18.48], [2.007, 0.322, 18.653], [7.627, 4.531, 14.65], [4.036, 4.508, 15.813], [8.926, 10.095, 16.22], [2.591, 10.07, 12.344], [3.386, 6.986, 15.756], [1.4, 7.954, 15.365], [6.903, 5.024, 17.059], [9.42, 10.294, 14.747], [7.173, 5.546, 15.667], [4.0, 0.522, 13.489], [8.26, 9.483, 13.985], [1.278, 0.967, 12.672], [4.737, 6.98, 11.607], [2.403, 2.033, 14.729], [8.131, 4.154, 20.291], [2.63, 0.937, 20.005], [8.324, 6.599, 15.617], [0.11, 4.22, 17.62], [3.382, 0.722, 14.895], [3.821, 5.737, 13.664], [0.436, 3.486, 13.748], [9.555, 1.186, 14.329], [-0.195, 5.484, 18.466], [4.21, 5.872, 15.164]]}, "run_times": ["melt and quench of 2 cells with the learned potential PET-MAD, 64 runs (171 atoms): 2,041 to 5,690 s each on 4 vCPUs (AMD EPYC, Intel Xeon).", "r²SCAN relaxation, 128 runs (171 atoms): 149 to 889 s each on 16 vCPUs (AMD EPYC, Intel Xeon).", "HSE06 single point, 4 runs (171 atoms): 454 to 640 s each on 16 vCPUs (AMD EPYC, Intel Xeon)."]}